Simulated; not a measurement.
{"step": "NH3* + Cl* → NH2* + HCl*", "face": "ZrSi₂(021)", "about": "Part of a network of reactions for the thermal atomic layer deposition of ZrSi2 on itself. The slab was cut from the crystal at rev-vdW-DF2's lattice (a = 3.698, b = 14.789, c = 3.674 Å), and is 8.9 Å thick, with its lowest 56% of atoms held and Si outermost. In rev-vdW-DF2 it had the lowest surface energy, by only 2.8%, of 36 endings of 9 low-index faces that aren't polar, each in its smallest cell, at chemical potentials midway between those of the film's equilibria with its two neighbouring solids. In rev-vdW-DF2's tests of this slab with Cl, CO and an adatom, a finer k-mesh than the energies' moved an energy of adsorption by up to 0.02 eV (1.3%), a wider cell (where the site was the same) by 0.03 eV (2.3%), and more held layers by 0.10 eV (7.1%), where the percentages are of those energies' mean size. By rev-vdW-DF2's static energies this ending would take up more Si even at the film's Si-poor limit, so a lone fragment here binds to a face that would probably be partly covered.", "method": "Plane-wave PAW DFT in our DFT code. rev-vdW-DF2 made the structures and vibrations, from starts that learned potentials proposed, and r²SCAN+rVV10, optB88-vdW and RPBE are single points on those structures. optB88-vdW is close kin to rev-vdW-DF2, so their agreement shows little, and RPBE has no dispersion, so it binds large fragments too weakly. A star marks what is adsorbed. Each fragment is alone in its cell on a clean face, where a film that grows is crowded and rough. Energies are electronic, with no zero-point energy unless they say so. The slab is Zr18Si36, with its lowest 30 atoms held, in a cell of 0.92 nm² by 25 Å, with a dipole correction. Its k-mesh is 2×2 shifted for structures and 3×3 for energies, which are extrapolated from a Gaussian smearing of 0.2 eV. Each energy had a search for lower electronic states. rev-vdW-DF2's also tested for a magnet, and the other methods have spin only where it found one. Wavenumbers are with the slab held still, so by the reduced mass the stretch of a bond to one of its atoms is too low, by up to about half where that atom is much the lighter. Reactants and products are each at their lowest found, and apart, from runs that aren't among those timed here. Atoms count as bonded within 1.22 times the sum of their covalent radii plus 0.1 Å, and hollows of different stacking aren't told apart.", "search": "The learned potential PET-MAD began 18 scans and 40 guesses with the bonds half made, and refined the lowest, which it also tried at 24 other places. Another learned potential climbed from 32 copies of the lowest tops. DFT tried 2 of the lowest paths, and a lower one may exist. Moves between sites and conformers are taken to be faster than the step. One calculator jumped between all these structures, which is the likely cause of any warning on its trajectory's energy.", "known_errors": ["Against 15 barriers of small molecules on Ru, Rh, Ir and NiAl, derived from measurements (three are those of functionals that match molecular beams, one of them RPBE), the mean absolute error was 0.41 eV (46% of the mean size) in rev-vdW-DF2, 0.50 (55%) in r²SCAN+rVV10, 0.35 (39%) in optB88-vdW and 0.16 (18%) in RPBE. On average rev-vdW-DF2 put the 7 from the gas 0.56 eV (77%) too low, the 5 splittings on the surface 0.29 eV (31%) too low and the 3 recombinations 0.28 eV (22%) too high. In rev-vdW-DF2, 29 differences between them of over 0.2 eV (0.87 on average) were 58% off, and 86% had the right sign. So rev-vdW-DF2 missed our pass mark (0.2 eV and 25%, with differences under 50% off and 85% right in sign). RPBE met it. Trends between faces are barely tested. No measured case had a halogen, a precursor or a large ligand, or was on Mo or a silicide.", "A random 162 steps were searched again on PET-MAD alone, about three times as hard and from another seed. In rev-vdW-DF2 its top was over 0.1 eV lower (about 14% of a typical barrier) in 24, and that much higher in 11. Only 10 of the lower ones were converged saddles that lead to the products, and those were at most 0.5 eV lower.", "As a test of the program alone, VASP made r²SCAN+rVV10 single points on the same structures for 1099 steps of smaller fragments without spin. Its barriers differed from our DFT code's by a mean 0.004 eV (0.6% of their mean size), and by at most 0.03."], "outcome": "The top is a saddle that was converged on DFT's forces, with a negative curvature along its mode. DFT relaxations from its two sides gave the structures before and after it. Those could stop at 0.05 eV/Å, so either may be a shelf and no true minimum.", "top_above_the_reactants_eV": {"rev-vdW-DF2": 1.26, "r²SCAN+rVV10": 1.3, "optB88-vdW": 1.27, "RPBE": 1.34, "range": "0.08 eV, 6% of their mean size (0.04 eV without RPBE)"}, "reaction_energy_eV": {"rev-vdW-DF2": 0.92, "r²SCAN+rVV10": 0.96, "optB88-vdW": 0.92, "RPBE": 0.93, "range": "0.04 eV, 4% of their mean size (0.04 eV without RPBE)", "signs": "agree"}, "rates": {"about": "By transition-state theory, at kT/h over the highest in free energy of the top and the two sides, with no tunnelling, diffusion or count of equivalent paths. Where two fragments meet, a constant is per site, and is to be multiplied by both coverages. The adsorbate's atoms vibrate harmonically on a rigid slab, with imaginary modes and those under 50 cm⁻¹ raised to that, which understates the entropy of what is loosely bound.", "°C": [200, 300, 400], "forward": {"rev-vdW-DF2_zero_point_change_to_the_top_eV": -0.16, "rev-vdW-DF2_prefactor_over_the_top_at_300_°C_per_s": "3.5e+12", "log10_rate_constant_per_s": {"rev-vdW-DF2": [0.8, 2.8, 4.3], "r²SCAN+rVV10": [0.4, 2.5, 4.0], "optB88-vdW": [0.7, 2.7, 4.2], "RPBE": [-0.1, 2.1, 3.7], "range": [0.9, 0.7, 0.6], "range_without_RPBE": [0.4, 0.3, 0.3]}}, "backward": {"rev-vdW-DF2_zero_point_change_to_the_top_eV": -0.03, "rev-vdW-DF2_prefactor_over_the_top_at_300_°C_per_s": "1.5e+12", "log10_rate_constant_per_s": {"rev-vdW-DF2": [8.9, 9.5, 9.9], "r²SCAN+rVV10": [8.9, 9.5, 9.9], "optB88-vdW": [8.8, 9.4, 9.8], "RPBE": [8.1, 8.8, 9.3], "range": [0.8, 0.7, 0.6], "range_without_RPBE": [0.1, 0.1, 0.1]}}}, "in_rev-vdW-DF2": {"apart": {"NH3*": "N to 1 Zr", "Cl*": "Cl to 1 Si and 1 Zr", "HCl*": "Cl to 1 Zr", "NH2*": "N to 1 Si and 1 Zr"}, "along_the_path": {"before": {"eV_against_the_top_on_the_structures_mesh": -0.53, "parting_N1–H3_Å": 1.04, "forming_H3–Cl5_Å": 2.19, "bonded": "N to 1 Si; Cl to 1 Zr"}, "top": {"eV_against_the_top_on_the_structures_mesh": 0.0, "parting_N1–H3_Å": 1.67, "forming_H3–Cl5_Å": 1.39, "bonded": "N to 1 Si and 1 Zr; Cl to 1 Zr"}, "after": {"eV_against_the_top_on_the_structures_mesh": -0.34, "parting_N1–H3_Å": 3.6, "forming_H3–Cl5_Å": 1.32, "bonded": "N to 1 Si and 1 Zr"}}, "at_the_top": {"bonds_to_the_slab_Å": {"N1–Si(s)": [1.84], "N1–Zr(s)": [2.67], "Cl5–Zr(s)": [2.97]}, "own_bonds_Å": {"N1–H2": 1.02, "N1–H4": 1.03, "H3–Cl5": 1.39}, "bader_charge_e": -0.78, "bader_charges_e": {"N1": -1.47, "H2": 0.4, "H3": 0.36, "H4": 0.38, "Cl5": -0.46}, "work_function_eV": {"clean": 4.95, "with_it": 4.46}, "d_band_centre_of_the_bonded_atoms_when_clean_eV": 1.3, "largest_move_of_a_slab_atom_Å": 0.28, "wavenumbers_cm-1": "235i 86 100 123 163 462 504 566 731 841 916 1473 1683 3275 3429", "structure_Å": "N1 0.00 0.00 0.87; H2 0.28 0.78 1.47; H3 0.61 -1.39 1.56; H4 -0.95 -0.32 1.09; Cl5 1.09 -2.68 1.74; Zr(s) -1.38 1.08 -1.14; Si(s) 0.91 -0.41 -0.67; Zr(s) 1.52 -3.11 -1.16"}}, "run_times": ["a search for a fragment's poses with the learned potential PET-MAD (58 atoms): 94 s on 16 vCPUs (Intel Xeon).", "a search for a step's saddles with the learned potential PET-MAD (59 atoms): 1,313 s on 16 vCPUs (Intel Xeon).", "rev-vdW-DF2 search for a saddle and its ends in our DFT code, with the learned potential PET-MAD choosing the steps (59 atoms): 556 s on 16 vCPUs (Intel Xeon).", "rev-vdW-DF2 relaxation of a slab in our DFT code (54 atoms): 18 s on 16 vCPUs (AMD EPYC).", "rev-vdW-DF2 single point on a slab in our DFT code, with a search for lower electronic states, 3 runs (54 to 59 atoms): 11 to 158 s each on 16 vCPUs (AMD EPYC, Intel Xeon).", "r²SCAN+rVV10 single point on a slab in our DFT code, with a search for lower electronic states, 2 runs (54 to 59 atoms): 84 to 105 s each on 16 vCPUs (Intel Xeon).", "optB88-vdW single point on a slab in our DFT code, with a search for lower electronic states, 2 runs (54 to 59 atoms): 24 to 50 s each on 16 vCPUs (AMD EPYC, Intel Xeon).", "RPBE single point on a slab in our DFT code, with a search for lower electronic states, 2 runs (54 to 59 atoms): 16 to 18 s each on 16 vCPUs (AMD EPYC).", "searches for saddles and their ends with a learned potential, and not DFT (59 atoms): 30 s on one shared H100.", "rev-vdW-DF2 force constants of an adsorbate by finite differences in our DFT code (59 atoms): 142 s on 16 vCPUs (AMD EPYC)."]}